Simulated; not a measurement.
{"formula": "Ca2Zn3Al", "space_group": "Cm", "property": "Bader charges", "method": {"name": "r²SCAN, with Bader's analysis of the density", "program": "our DFT code", "known_error": "In our tests on over 100 crystals, our DFT code's and VASP's mean charges of an element differed by 0.01 e in the median, and by about 0.3 e at most, in perchlorates, where our DFT code's match a calculation with all the electrons."}, "notes": ["Sites are numbered by element in the order of the structure's list, and are given only where an element's atoms differ by 0.05 e or more.", "A Bader charge is not an oxidation state: in a salt it's usually smaller, and in an alloy it also counts how the atoms share the space.", "Our own script averages the atoms' charges, and gives any maximum of the density on a bond between two like atoms of a non-metal or metalloid to those atoms.", "Electrons between the atoms, as in an electride, count as an atom's unless the density has a maximum there."], "values": {"mean_charges_e": {"Ca": 1.35, "Zn": -0.87, "Al": -0.08}, "charges_of_unlike_sites_e": {"Zn1": -1.07, "Zn2": -0.77, "Zn3": -0.77}, "mean_basin_volumes_Å3": {"Ca": 14.7, "Zn": 25.0, "Al": 22.4}}, "structure": {"cell": {"a": 10.506, "b": 4.49, "c": 7.328, "beta": 132.79}, "sites": [["Ca", "2a", 0, 0, 0], ["Ca", "2a", 0.0974, 0, 0.6027], ["Zn", "2a", 0.3856, 0, 0.5855], ["Zn", "2a", 0.3851, 0, 0.1954], ["Zn", "2a", 0.7118, 0, 0.027], ["Al", "2a", 0.7139, 0, 0.403]], "relaxed_in": "r²SCAN", "starting_structure": "a calculated one from the Alexandria database"}, "ground_state": {"method": "r²SCAN", "program": "our DFT code", "energy_above_hull_meV_per_atom": 0, "magnetic_order": "none"}, "repeats": [{"of": "Bader's analysis", "report": ["The program critic2 divided VASP's r²SCAN density of our DFT code's structure among the atoms by Bader's method.", "Bader charges, in e, as each element's mean: Ca +1.34, Zn −0.89 and Al −0.02.", "Where an element's atoms differ, their charges by site are: Zn1 −1.11, Zn2 −0.78 and Zn3 −0.77."]}], "run_times": {"this_property": ["Our DFT code, r²SCAN single point with Bader charges (6 atoms, 768 k-points): 37 s on 4 vCPUs (AMD EPYC)."]}}